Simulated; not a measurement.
{"formula": "EuAu2", "space_group": "Imma", "property": "magnetic moments under pressure", "method": {"name": "r²SCAN, from cells of slightly less and more volume with the shape and atoms relaxed, at 0 K", "program": "dft", "known_error": "In our tests of r²SCAN on three strongly magnetic metals, the net moment's fall with pressure was within 12% of the measured one in two of them, but three times too small in YFe₂, and in 29 crystals whose d ln m/d ln V was 1 or more, another meta-GGA found no magnetic order in half, and typically differed by a factor of two in the rest."}, "notes": ["The values leave out spin–orbit coupling.", "The remaining notes are on the crystal's structure and ground state.", "r²SCAN puts Eu's filled 4f levels too high, which narrows the gap of a compound of divalent Eu or closes it, and its volume can be 5% too small.", "r²SCAN can choose the wrong magnetic order in a metal."], "caution": "The crystal's structure or ground state is in some doubt; see the notes after the results.", "structure": {"cell": {"a": 4.72, "b": 7.283, "c": 8.223}, "sites": [["Eu", "4e", 0, 0.25, 0.0361], ["Au", "8h", 0, 0.0397, 0.6636]], "relaxed_in": "r²SCAN", "starting_structure": "a calculated one from the Materials Project"}, "values": {"log_moment_slope_with_log_volume": 0.01, "hydrostatic_bulk_modulus_GPa": 65.5}, "ground_state": {"method": "r²SCAN", "program": "dft", "energy_above_hull_meV_per_atom": 0, "magnetic_order": "ferromagnetic"}, "notes_on_the_results": {"notes": ["With 2% less and more volume (steps of 0.02 in ln V), and the shape and atoms relaxed, in the same magnetic order, the pressure changes by +1.40 and −1.22 GPa, which is a bulk modulus of 65.5 GPa. Each 1% of volume changes a by 0.20%, b by 0.64% and c by 0.16%.", "The integral of the spin density's size, which is 2.37 μB per atom, changes by −0.01% when squeezed and by +0.03% when stretched, so d ln m/d ln V is 0.01. The net moment changes by −0.002 and +0.003 μB per formula unit.", "The remaining notes are on the crystal's structure and ground state.", "Spin–orbit coupling takes the ground state's density of states at the Fermi level from 0.42 to 0.59 per eV per atom. So large a change may come from a sharp peak, and is then unreliable."]}, "run_times": {"this_property": ["r²SCAN relaxation in a fixed cell, 8 runs (6 atoms, 648 k-points, spin-polarised): from 20 s (2 steps) to 36 s (4 steps) on 16 vCPUs (AMD EPYC), summing to 3.7 min."]}}